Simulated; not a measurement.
{"title": "Nb dissolved in V₂N", "series": ["Guests in V₂N, between the sites", "Guests in V₂N, on the V site", "Nb in conducting nitrides, between the sites", "Nb in conducting nitrides, on a metal's site"], "method": "Plane-wave PAW DFT in our DFT code, in a neutral periodic cell of the ideal crystal, of fixed size, at 0 K, with no zero-point energy or spin–orbit coupling. The learned potential PET-MAD-S 1.6 proposed starting structures, and gives none of the values. r²SCAN relaxed them with quicker settings: a 2×2×2 k-mesh, a smearing of 0.2 eV, coarser grids, larger cores for a host's late metals, and plane waves that fade out around 390 eV. r²SCAN's energies are single points at those structures, on a 6×6×6 mesh (interpolated from a coarser one) with that cutoff at 510 eV and a search for lower electronic and magnetic states, and are extrapolated from a smearing of 0.1 eV to none. PBEsol, RPBE and optB86b-vdW gave single points on the coarse mesh, with spin only where r²SCAN has moments and with those structures stretched to each one's own lattice, and take r²SCAN's correction for the mesh. As a second code, VASP repeated r²SCAN's single points on the coarse mesh, at 600 eV and with its own PAW datasets, and takes the same correction. It's left out where its run seems to have lost the guest's moment, or didn't converge.", "definitions": "A solution energy is that of putting one guest atom in the crystal, and is positive where that costs energy. The guest comes from body-centred cubic Nb. A removed host atom goes to a reservoir at either of two limits. Each is where the host meets that pure element (body-centred cubic V; N₂ gas) or, if that comes first, where the other element's vacancies cost nothing. Each method has its own limits, which are named as in r²SCAN. These are outer bounds, which ignore antisites, the host's other compounds and any that the guest would form. A relaxation volume is by how much the defect would swell the crystal at a fixed shape (which the bulk modulus also assumes), from the cell's pressure. The strain energy is roughly what that swelling would take off the solution energy, and hasn't been taken off. A route's highest saddle includes the making of any vacancy, and so is its activation energy in equilibrium, along its easiest direction. Routes and sites that aren't listed aren't compared, and may be lower.", "known_errors": "These solution energies haven't been checked against measurements. Interstitials' barriers in compounds haven't been checked against measurements. In compounds, activation energies were on average 51% off the measured ones, and 9 of 10 were too high. That misses our mark for the values. In tests, a final mesh 1.6 times as dense moved 9 solution energies by 0.03 eV on average (0.9% of their size, and 0.06 eV at most). Cells of twice the size moved 15 solution energies by 0.05 eV on average (1.4% of their size, and 0.19 eV at most). VASP in our DFT code's place moved 9 solution energies by 0.01 eV on average (0.3% of their size, and 0.03 eV at most).", "host": {"name": "V₂N", "structure": "ε-Fe₂N type, a hexagonal metal with half its octahedral holes filled", "space_group": "P-31m (162)", "r²SCAN lattice constants, Å": [4.876, 4.876, 4.515], "r²SCAN bulk modulus, GPa": 287, "supercell": "108 sites, at least 10.75 Å from their images", "formation energy, eV per atom": {"r²SCAN": -1.1, "PBEsol": -1.12, "RPBE": -0.85, "optB86b-vdW": -1.1, "r²SCAN in VASP": -1.1}, "r²SCAN mean Bader charges, e": {"V": 0.89, "N": -1.79}, "r²SCAN chemical potentials, in eV from the pure elements'": {"V-rich": {"V": 0.0, "N": -3.29}, "N-rich": {"V": -1.64, "N": 0.0}}}, "sites": {"on the V site": {"solution energy, eV": {"against pure V": {"r²SCAN": 0.55, "PBEsol": 0.54, "RPBE": 0.46, "optB86b-vdW": 0.51, "r²SCAN in VASP": 0.56}, "V-rich": {"r²SCAN": 0.55, "PBEsol": 0.54, "RPBE": 0.46, "optB86b-vdW": 0.51, "r²SCAN in VASP": 0.56}, "N-rich": {"r²SCAN": -1.09, "PBEsol": -1.14, "RPBE": -0.81, "optB86b-vdW": -1.13, "r²SCAN in VASP": -1.1}}, "agreement": "r²SCAN, PBEsol, RPBE and optB86b-vdW put its value against pure V from 0.46 to 0.55 eV, a spread of 16% of r²SCAN's value.", "in r²SCAN": {"guest's nearest atoms' distances, Å": {"N": [2.07, 2.08, 2.08]}, "guest's Bader charge, e": 0.89, "guest's Bader volume, Å³": 14.1, "guest's moment, μB": 0.0, "relaxation volume, Å³": 5.1, "those distances in the perfect crystal, Å": {"N": [1.98, 1.98, 1.98]}, "guest's distance from the site, Å": 0.03, "largest move of a host atom, Å": 0.1, "strain energy of the fixed cell, eV": 0.02, "atoms around the guest (x y z from it, Å)": "N -0.86 1.49 1.15; N -0.84 -1.45 -1.22; N 1.68 0.00 -1.22; V 0.81 -1.40 2.22; V 0.82 1.44 2.24; V -1.66 0.01 2.24; V -0.02 -2.83 -0.02; V 2.47 -1.39 -0.02; V 2.44 1.44 -0.05; V -2.47 -1.40 -0.05; V 0.80 -1.39 -2.35; V -1.66 -0.02 -2.35; V 0.84 1.43 -2.35; V -2.50 1.43 0.00; V 0.01 2.88 0.00; N 1.62 -2.81 1.09; N -3.27 0.02 -1.18; N 1.62 2.84 -1.18"}}, "added, as an interstitial": {"solution energy, eV": {"r²SCAN": 5.68, "PBEsol": 5.64, "RPBE": 5.53, "optB86b-vdW": 5.38, "r²SCAN in VASP": 5.7}, "agreement": "r²SCAN, PBEsol, RPBE and optB86b-vdW put it from 5.38 to 5.68 eV, a spread of 5% of r²SCAN's value.", "in r²SCAN": {"form": "The guest is on a site of V, 0.09 Å from its centre. An atom of V (3.4 Å from the guest) lies off the sites, 2.18 Å from an atom of V.", "guest's nearest atoms' distances, Å": {"N": [2.08, 2.09, 2.1]}, "guest's Bader charge, e": 0.94, "guest's Bader volume, Å³": 14.3, "guest's moment, μB": 0.0, "relaxation volume, Å³": 17.9, "atoms around the guest (x y z from it, Å)": "N 0.88 -1.33 1.35; N -1.76 0.13 -1.11; N 0.79 1.51 1.22; V 1.61 0.08 -2.20; V -0.94 -1.10 -2.39; V 2.49 -1.33 0.09; V -0.86 1.55 -2.20; V 2.41 1.50 0.04; V -2.52 -1.31 0.04; V 1.59 0.10 2.39; V -0.84 -1.38 2.38; V -0.05 2.89 0.07; V -0.84 1.50 2.37; V -2.50 1.53 0.03; V 0.34 -2.97 0.55; V -1.14 -2.99 -1.06; N -1.62 -2.76 1.13; N 3.23 0.08 -1.07", "strain energy of the fixed cell, eV": 0.26}}}, "compared": {"V-rich": {"lowest of these sites": {"r²SCAN": "V site", "PBEsol": "V site", "RPBE": "V site", "optB86b-vdW": "V site", "r²SCAN in VASP": "V site"}, "each route's highest saddle over the guest on its lowest site, eV": {"as an interstitial": {"r²SCAN": 7.4, "PBEsol": 7.23, "RPBE": 7.18, "optB86b-vdW": 6.97, "r²SCAN in VASP": 7.41}, "by V vacancies": {"r²SCAN": 5.21, "PBEsol": 5.5, "RPBE": 4.9, "optB86b-vdW": 5.26, "r²SCAN in VASP": 5.2}}, "lowest of these routes": {"r²SCAN": "by V vacancies", "PBEsol": "by V vacancies", "RPBE": "by V vacancies", "optB86b-vdW": "by V vacancies", "r²SCAN in VASP": "by V vacancies"}}, "N-rich": {"lowest of these sites": {"r²SCAN": "V site", "PBEsol": "V site", "RPBE": "V site", "optB86b-vdW": "V site", "r²SCAN in VASP": "V site"}, "each route's highest saddle over the guest on its lowest site, eV": {"as an interstitial": {"r²SCAN": 9.04, "PBEsol": 8.92, "RPBE": 8.46, "optB86b-vdW": 8.61, "r²SCAN in VASP": 9.06}, "by V vacancies": {"r²SCAN": 3.56, "PBEsol": 3.81, "RPBE": 3.62, "optB86b-vdW": 3.62, "r²SCAN in VASP": 3.55}}, "lowest of these routes": {"r²SCAN": "by V vacancies", "PBEsol": "by V vacancies", "RPBE": "by V vacancies", "optB86b-vdW": "by V vacancies", "r²SCAN in VASP": "by V vacancies"}}}, "run_times": ["r²SCAN relaxation of the perfect supercell, in our DFT code (108 atoms): 55 s on 16 vCPUs (AMD EPYC).", "r²SCAN single points at the full cutoff, on the fine mesh with a search for lower electronic states, and on the coarse mesh, in our DFT code (108 atoms): 657 s on 16 vCPUs (AMD EPYC).", "single points in PBEsol, RPBE, optB86b-vdW, in our DFT code (108 atoms): 103 s on 8 vCPUs (AMD EPYC).", "relaxations of a reference crystal or molecule in each functional, in our DFT code, 8 runs (1 to 9 atoms): 7 to 49 s each on 8 vCPUs (AMD EPYC).", "a search for single sites' forms with the learned potential PET-MAD-S 1.6, which only proposes structures (108 atoms): 70 s on 4 vCPUs (AMD EPYC).", "r²SCAN relaxations of one site, in our DFT code (108 atoms): 203 s on 8 vCPUs (AMD EPYC 9755).", "r²SCAN single points at the full cutoff, on the fine mesh with a search for lower electronic states, and on the coarse mesh, in our DFT code, 6 runs (108 to 109 atoms): 34 to 53 s each on one H100.", "single points in PBEsol, RPBE, optB86b-vdW, in our DFT code, 2 runs (108 to 109 atoms): 14 to 26 s each on one H100.", "a search for forms and paths with the learned potential PET-MAD-S 1.6, which only proposes structures (109 atoms): 2,568 s on 8 vCPUs (Intel Xeon).", "a stretch of the search for the lowest path, which is many r²SCAN relaxations and elastic bands, in our DFT code (109 atoms): 770 s on one H100."]}